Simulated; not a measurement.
{"title": "NH₃ forming from NH₂ and a neighbouring NH, on bare β-Si₃N₄(0001) (after 3 HCl)", "sort": "an anion's removal by a neighbour's proton", "process": "chemical etching, by neutral molecules or atoms in a vacuum, with no ions, light or solvent", "equation": "*NH₂ + *NH → *N + NH₃(g)", "notation": "A star marks an atom that is bound to the rest of the solid, a dot a dangling bond, and (g) one molecule or atom in the gas.", "surface": "bare β-Si₃N₄(0001). The surface had already been through *Si + *N + HCl(g) → *Si–Cl + *N–H. Then came *Si + *NH + HCl(g) → *Si–Cl + *NH–H. Then came *Si + *N + HCl(g) → *Si–Cl + *N–H. Each earlier step gave the lowest such product that a search found, whatever its barrier.", "series": [{"series": "An anion takes a neighbour's proton and leaves (the earlier steps: 3 × HCl)", "what_changes": "the surface and its site", "here": "bare β-Si₃N₄(0001); NH₂"}], "method": {"slab": "The slab was cut from the bulk crystal, with five atomic planes. Its lowest layers are held at the bulk's places, and their cut bonds are capped with H. Its top was annealed with the learned potential PET-MAD-S 1.6, and r²SCAN+rVV10 then chose among several forms. For this record DFT relaxed all but the 60 held atoms of the slab's 129 (Si₄₅N₆₀H₂₁Cl₃), in a periodic cell of 13.16 by 13.16 Å at 120° (1.50 nm²) that is 22.5 Å high.", "dft": "Plane-wave PAW DFT, with a cutoff of 510 eV (around which the plane waves fade out), the Γ point alone, Gaussian smearing of 0.01 eV and a dipole correction. Each gas is one molecule in a box, at the same cutoff. Structures were converged on r²SCAN+rVV10's own forces, to 0.03 eV/Å unless a doubt says otherwise, by our optimiser, in which a learned potential only chooses the next point. Each energy is then a single point with a search for lower electronic states, magnetic ones included. The values in HSE06-D3(BJ), rev-vdW-DF2, RPBE and ωB97M-V are such single points on r²SCAN+rVV10's structures, and not those methods' own minima or saddles. RPBE has no dispersion term, so can put a state that dispersion binds, as it does a large adsorbed molecule, far too high.", "search": "Paths were searched with the potential PET-MAD (PET-MAD-S 1.6, learned from r²SCAN without spin), with D3(BJ) added. From 1 choice of reacting atoms it relaxed 95 poses with the bonds half made, tried to climb from 1 of them to saddles, and drove the bonds from 10 other starts, and found 11 paths, repeats included. 2 of the lowest paths were then tried in DFT. The record gives the lowest, preferring those without side reactions. Each saddle has a negative curvature in DFT, and was followed down on both sides. A lower path, or another reaction altogether, may exist. Beside those counts, a second search from 21 new starts, with another learned potential, offered DFT one further path. The lowest product was also sought by a second search, from new starts.", "zero_point_terms": "They are harmonic, from the vibrations of 15 atoms at and around the reacting bonds, with all the others held.", "warnings": "The optimiser's points go through the program's interface for dynamics, which can warn of a trajectory's energy whenever the search jumps to an unrelated structure. A real change of electronic state at a given structure shows against its single point, and is then listed as a doubt."}, "known_errors": ["This sort of step hasn't been checked against measurements. Where 17 saddles from the same search were set against experiments, mostly for small molecules on silicon and metals, r²SCAN+rVV10's energy from the gas was off by 0.38 eV on average (70% of their mean size), and too low in 16.", "In a random 44 steps with a whole barrier, a harder search from another seed moved that by a mean 0.04 eV (3%), and lowered no highest saddle by over 0.05 eV, but in two it found only a barrier 0.3 or 0.5 eV (5 or 48%) higher. Of eight with a partial or stray path, it lowered one by 1.05 eV (75% of those barriers' mean). Of 11 with no barrier, it gave a saddle in one. ", "Energies are electronic ones, extrapolated to no smearing, with no zero-point, thermal or entropy terms and no spin–orbit coupling. They hold for this slab and coverage, and the slab's size wasn't varied for this case.", "A surface that earlier steps prepared may not be in its lowest form. "], "doubts": ["This is the cleaved face, whose threefold Si and twofold N atoms have states in the gap. The crystal's own narrow channels run straight through the slab, to its held back."], "reacting_bonds": {"mechanism_searched": "A proton moves from NH to NH₂, which leaves as NH₃.", "site_and_mechanism": "directly", "bonds_to_form": ["N97–H129"], "bonds_to_break": ["N95–H129"], "bonds_free_to_break_or_stay": ["N97–Si70", "N97–Si86"]}, "outcome": "One saddle was found on the path. The step's largest rise is from the path's end to the products apart.", "values": [{"quantity": "barrier", "definition": "The energy of the saddle less that of the surface before the step.", "eV": {"r²SCAN+rVV10": 1.06, "HSE06-D3(BJ)": 1.06, "rev-vdW-DF2": 1.08, "RPBE": 1.1, "ωB97M-V": 1.11}, "agreement": "The slab's 4 methods with dispersion span 0.05 eV, or 5% of r²SCAN+rVV10's value.", "zero_point_term_to_add_eV": {"r²SCAN+rVV10": -0.11}}, {"quantity": "reverse barrier", "definition": "The energy of the saddle less that of the path's end.", "eV": {"r²SCAN+rVV10": 1.45, "HSE06-D3(BJ)": 1.49, "rev-vdW-DF2": 1.36, "RPBE": 1.35, "ωB97M-V": 1.47}, "agreement": "The slab's 4 methods with dispersion span 0.13 eV, or 9% of r²SCAN+rVV10's value.", "zero_point_term_to_add_eV": {"r²SCAN+rVV10": -0.15}}, {"quantity": "largest rise", "definition": "Each method's own largest rise from one state to a later one, between the reactants and the products, among the states that it calculated. In r²SCAN+rVV10 it's from the path's end to the products apart.", "eV": {"r²SCAN+rVV10": 2.12, "HSE06-D3(BJ)": 2.22, "rev-vdW-DF2": 1.84, "RPBE": 1.1, "ωB97M-V": 2.13}, "agreement": "The slab's 4 methods with dispersion span 0.38 eV, or 18% of r²SCAN+rVV10's value.", "zero_point_term_to_add_eV": {"r²SCAN+rVV10": -0.17}}, {"quantity": "reaction energy", "definition": "The energy of the products apart less that of the surface before the step. It's negative where the step releases energy. The surface after was relaxed from this path's end, and may not be in its lowest form.", "eV": {"r²SCAN+rVV10": 1.74, "HSE06-D3(BJ)": 1.79, "rev-vdW-DF2": 1.55, "RPBE": 0.82, "ωB97M-V": 1.77}, "agreement": "The slab's 4 methods with dispersion agree on the sign, and span 0.24 eV, or 14% of r²SCAN+rVV10's value. RPBE, without dispersion, has the same sign as r²SCAN+rVV10.", "zero_point_term_to_add_eV": {"r²SCAN+rVV10": -0.14}}, {"quantity": "reaction energy before anything leaves", "definition": "The energy of the path's end less that of the surface before the step.", "eV": {"r²SCAN+rVV10": -0.38, "HSE06-D3(BJ)": -0.43, "rev-vdW-DF2": -0.29, "RPBE": -0.25, "ωB97M-V": -0.36}, "agreement": "The slab's 4 methods with dispersion agree on the sign, and span 0.14 eV, or 37% of r²SCAN+rVV10's value. RPBE, without dispersion, has the same sign as r²SCAN+rVV10.", "zero_point_term_to_add_eV": {"r²SCAN+rVV10": 0.03}}, {"quantity": "desorption energy of what leaves", "definition": "The energy of the products apart less that of the path's end. It includes the surface's relaxation afterwards, and no barrier to it was searched for.", "eV": {"r²SCAN+rVV10": 2.12, "HSE06-D3(BJ)": 2.22, "rev-vdW-DF2": 1.84, "RPBE": 1.07, "ωB97M-V": 2.13}, "agreement": "The slab's 4 methods with dispersion agree on the sign, and span 0.38 eV, or 18% of r²SCAN+rVV10's value. RPBE, without dispersion, has the same sign as r²SCAN+rVV10.", "zero_point_term_to_add_eV": {"r²SCAN+rVV10": -0.17}}], "rate_constants": {"about": "log₁₀ of rates in s⁻¹ over one saddle at one site, by harmonic transition-state theory. Each takes its method's energies, and r²SCAN+rVV10's quantum vibrations of the atoms that the zero-point terms cover, with those under 50 cm⁻¹ raised to that. The spread is that of the methods with dispersion. It isn't the whole error, since tunnelling, other paths, anharmonic motion and the other atoms' entropy are left out. None is given where a barrier is too low for the theory, or from a molecule that the method binds by under 3kT. They haven't been checked against measurements, and aren't rates of growth or etching.", "tables": [{"of": "From the surface before the step over the saddle. The products lie above this saddle, so the whole step can be far slower.", "rates": [{"celsius": 25, "log10_per_second": {"r²SCAN+rVV10": -3.4, "HSE06-D3(BJ)": -3.4, "rev-vdW-DF2": -3.6, "RPBE": -4.0, "ωB97M-V": -4.1}, "spread_in_decades": 0.7}, {"celsius": 250, "log10_per_second": {"r²SCAN+rVV10": 3.8, "HSE06-D3(BJ)": 3.8, "rev-vdW-DF2": 3.6, "RPBE": 3.4, "ωB97M-V": 3.3}, "spread_in_decades": 0.5}, {"celsius": 600, "log10_per_second": {"r²SCAN+rVV10": 7.6, "HSE06-D3(BJ)": 7.6, "rev-vdW-DF2": 7.5, "RPBE": 7.4, "ωB97M-V": 7.3}, "spread_in_decades": 0.3}]}, {"of": "Backwards from the path's end over the saddle.", "rates": [{"celsius": 25, "log10_per_second": {"r²SCAN+rVV10": -9.3, "HSE06-D3(BJ)": -10.0, "rev-vdW-DF2": -7.9, "RPBE": -7.6, "ωB97M-V": -9.6}, "spread_in_decades": 2.1}, {"celsius": 250, "log10_per_second": {"r²SCAN+rVV10": 0.4, "HSE06-D3(BJ)": 0.0, "rev-vdW-DF2": 1.2, "RPBE": 1.3, "ωB97M-V": 0.2}, "spread_in_decades": 1.2}, {"celsius": 600, "log10_per_second": {"r²SCAN+rVV10": 5.6, "HSE06-D3(BJ)": 5.3, "rev-vdW-DF2": 6.1, "RPBE": 6.1, "ωB97M-V": 5.5}, "spread_in_decades": 0.8}]}]}, "notes": ["A separate search over sites and conformers found no product of this equation alone that lies more than 0.05 eV below this path's."], "states": {"about": "All of these are r²SCAN+rVV10's, unless a key names another method. An atom's number is its place in the cell, and a bonded neighbour is any atom within about 1.3 times the sum of the covalent radii, which at a saddle can be a mere contact. Energies count from the surface before the step, with any arriving gas far away. An imaginary wavenumber is from DFT's curvature along a direction that the optimiser's model gave, so its size is a lower limit. Stiff vibrations are the harmonic ones above 1300 cm⁻¹, of the atoms around the reacting bonds alone. A slab's gap and edges are those of the whole thin slab at its k-points, surface states and underside included, so they aren't the material's own. Where a molecule has no bound empty level, its LUMO is a state of its box. The dipole is the whole cell's, and is positive where its positive end is on top.", "in_order": [{"state": "the surface before the step", "is": "a minimum", "energy_eV": 0.0, "lengths_Å": {"N97–H129": 3.1, "N95–H129": 1.03, "N97–Si70": 1.81, "N97–Si86": 2.21}, "stiff_vibrations_per_cm": [1567, 3380, 3393, 3457], "bonded_neighbours_Å": {"Si70": "N73 1.71, N84 1.72, N55 1.74, N97 1.81", "Si86": "N80 1.72, N101 1.84, N95 1.86, N97 2.21, Cl124 2.06", "N95": "H129 1.03, Si92 1.77, Si86 1.86, Si89 1.90", "N97": "H125 1.02, H127 1.02, Si70 1.81, Si86 2.21", "H129": "N95 1.03"}, "bader_charges_e": {"Si70": 3.2, "Si86": 3.12, "N95": -2.06, "N97": -1.57, "H129": 0.45}, "gap_eV": {"r²SCAN+rVV10": 2.48, "HSE06-D3(BJ)": 3.33}, "band_edges_from_the_vacuum_eV": {"r²SCAN+rVV10": {"highest_filled": -5.96, "lowest_empty": -3.48}, "HSE06-D3(BJ)": {"highest_filled": -6.51, "lowest_empty": -3.18}}, "dipole_e_Å": -1.05}, {"state": "the path's start", "is": "a minimum", "energy_eV": 0.0, "lengths_Å": {"N97–H129": 3.1, "N95–H129": 1.03, "N97–Si70": 1.81, "N97–Si86": 2.21}}, {"state": "the saddle", "is": "a saddle", "energy_eV": 1.06, "lengths_Å": {"N97–H129": 1.72, "N95–H129": 1.12, "N97–Si70": 1.77, "N97–Si86": 2.9}, "angles_deg": {"N95–H129–N97": 144, "Si70–N97–H129": 135, "Si86–N97–H129": 44}, "imaginary_wavenumber_per_cm": 834, "stiff_vibrations_per_cm": [1412, 1569, 2142, 3428, 3482], "bonded_neighbours_Å": {"Si70": "N73 1.71, N84 1.73, N55 1.76, N97 1.77", "Si86": "N80 1.69, N101 1.72, N95 1.81, Cl124 2.03", "N95": "H129 1.12, Si92 1.73, Si86 1.81, Si89 1.94", "N97": "H127 1.02, H125 1.02, Si70 1.77", "H129": "N95 1.12"}, "bader_charges_e": {"Si70": 3.21, "Si86": 3.15, "N95": -2.2, "N97": -1.54, "H129": 0.49}, "gap_eV": {"r²SCAN+rVV10": 2.66, "HSE06-D3(BJ)": 3.53}, "dipole_e_Å": -1.13}, {"state": "the path's end", "is": "a minimum", "energy_eV": -0.38, "lengths_Å": {"N97–H129": 1.02, "N95–H129": 2.1, "N97–Si70": 1.82, "N97–Si86": 2.99}, "stiff_vibrations_per_cm": [1389, 1583, 1644, 3248, 3382, 3456], "bonded_neighbours_Å": {"Si70": "N73 1.69, N84 1.70, N55 1.73, N97 1.82", "Si86": "N80 1.73, N101 1.73, N95 1.74, Cl124 2.04", "N95": "Si92 1.68, Si86 1.74, Si89 1.80", "N97": "H129 1.02, H127 1.02, H125 1.03, Si70 1.82", "H129": "N97 1.02"}, "bader_charges_e": {"Si70": 3.21, "Si86": 3.15, "N95": -2.39, "N97": -1.4, "H129": 0.43}, "gap_eV": {"r²SCAN+rVV10": 2.71, "HSE06-D3(BJ)": 3.59}, "dipole_e_Å": -1.18}, {"state": "the surface after the step", "is": "a minimum", "bonded_neighbours_Å": {"Si70": "N73 1.65, N84 1.66, N55 1.69", "Si86": "N95 1.73, N80 1.73, N101 1.76, Cl124 2.02", "N95": "Si92 1.67, Si86 1.73, Si89 1.78"}, "bader_charges_e": {"Si70": 3.06, "Si86": 3.15, "N95": -2.39}, "gap_eV": {"r²SCAN+rVV10": 2.19, "HSE06-D3(BJ)": 3.08}, "band_edges_from_the_vacuum_eV": {"r²SCAN+rVV10": {"highest_filled": -6.37, "lowest_empty": -4.18}, "HSE06-D3(BJ)": {"highest_filled": -6.94, "lowest_empty": -3.86}}, "dipole_e_Å": -1.43}, {"state": "the leaving gas", "is": "a molecule of NH₃", "lengths_Å": {"N97–H129": 1.01}, "stiff_vibrations_per_cm": [1670, 1671, 3471, 3594, 3594], "bonded_neighbours_Å": {"N97": "H129 1.01, H127 1.01, H125 1.01", "H129": "N97 1.01"}, "bader_charges_e": {"N97": -1.05, "H129": 0.35}, "homo_lumo_gap_eV": {"r²SCAN+rVV10": 6.23, "HSE06-D3(BJ)": 6.76}}]}, "structures": {"about": "Positions in Å of the reacting groups and the atoms that hold them, with the vacuum along +z. The minima and saddles are r²SCAN+rVV10's. The slab is periodic in its plane, so two bonded atoms may be printed a cell apart.", "the path's start": "N55 -0.21 9.99 10.10; Si70 -1.15 10.01 11.56; N73 -2.16 11.39 11.66; N80 1.98 8.90 11.52; N84 -2.19 8.63 11.60; Si86 2.23 9.77 12.97; Si89 4.08 11.65 13.05; Si92 1.36 12.99 12.73; N95 2.21 11.59 13.40; N97 0.02 9.92 12.93; N101 4.05 9.99 12.80; Cl124 2.04 8.97 14.86; H125 -0.35 10.49 13.69; H127 -0.08 8.97 13.30; H129 2.15 11.61 14.42", "the saddle": "N55 -0.21 9.97 10.13; Si70 -1.19 10.03 11.58; N73 -2.20 11.41 11.60; N80 2.01 8.92 11.57; N84 -2.19 8.62 11.62; Si86 2.59 9.67 12.98; Si89 4.05 11.69 13.09; Si92 1.41 12.87 12.66; N95 2.13 11.40 13.22; N97 -0.26 10.14 13.09; N101 4.27 10.01 12.86; Cl124 2.13 8.88 14.79; H125 -0.93 10.51 13.77; H127 -0.05 9.22 13.46; H129 1.16 10.98 13.58", "the path's end": "N55 -0.21 9.96 10.12; Si70 -1.28 10.01 11.48; N73 -2.21 11.41 11.61; N80 2.00 8.97 11.61; N84 -2.24 8.61 11.61; Si86 2.61 9.76 13.02; Si89 4.06 11.71 13.06; Si92 1.46 12.85 12.74; N95 2.28 11.46 13.20; N97 -0.37 9.96 13.06; N101 4.31 10.01 12.88; Cl124 2.05 8.91 14.79; H125 -1.06 10.05 13.82; H127 0.10 9.06 13.24; H129 0.32 10.69 13.18"}, "run_times": ["search for the lowest product with the learned potential PET-MAD and D3(BJ), 4 runs (125 to 129 atoms): 193 to 477 s each on 16 vCPUs (AMD EPYC, Intel Xeon).", "r²SCAN+rVV10 relaxation, with the learned potential PET-MAD choosing the steps, 13 runs (123 to 129 atoms): 28 to 99 s each on 16 vCPUs (AMD EPYC, Intel Xeon).", "r²SCAN+rVV10 single point, with a search for lower electronic states, 17 runs (123 to 129 atoms): 37 to 146 s each on 16 vCPUs (AMD EPYC, Intel Xeon).", "r²SCAN+rVV10 relaxation of a molecule in the DFT code, with the learned potential PET-MAD choosing the steps, 3 runs (2 to 4 atoms): 11 to 22 s each on 8 vCPUs (AMD EPYC).", "r²SCAN+rVV10 single point of a molecule in the DFT code, with a search for lower electronic states, 3 runs (2 to 4 atoms): 14 to 21 s each on 8 vCPUs (AMD EPYC).", "relaxations with the learned potential PET-MAD and D3(BJ) (129 atoms): 480 s on 8 vCPUs (AMD EPYC).", "search for the step's paths with the learned potential PET-MAD and D3(BJ) (129 atoms): 683 s on 16 vCPUs (AMD EPYC).", "starts for a second search with the learned potential PET-MAD and D3(BJ) (129 atoms): 298 s on 8 vCPUs (AMD EPYC).", "searches for saddles and their ends with a learned potential, and not DFT (129 atoms): 14 s on one shared H100.", "single points on a second search's paths with the learned potential PET-MAD and D3(BJ) (129 atoms): 69 s on 4 vCPUs (AMD EPYC).", "r²SCAN+rVV10 search for saddles and their ends in the DFT code, with the learned potential PET-MAD choosing the steps (129 atoms): 378 s on 16 vCPUs (AMD EPYC).", "first guesses at the step's saddles with the learned potential PET-MAD and D3(BJ) (129 atoms): 352 s on 16 vCPUs (Intel Xeon).", "relaxations with a learned potential, and not DFT (125 atoms): 7 s on one shared H100.", "checks of the proposed structures with the learned potential PET-MAD and D3(BJ) (129 atoms): 42 s on 8 vCPUs (AMD EPYC).", "rev-vdW-DF2 single point of a molecule in the DFT code, with a search for lower electronic states (4 atoms): 14 s on 8 vCPUs (AMD EPYC).", "RPBE single point of a molecule in the DFT code, with a search for lower electronic states (4 atoms): 8 s on 8 vCPUs (AMD EPYC).", "HSE06-D3(BJ) single point of a molecule in the DFT code, with a search for lower electronic states (4 atoms): 14 s on 8 vCPUs (AMD EPYC).", "ωB97M-V single point of a molecule in the DFT code, with a search for lower electronic states (4 atoms): 33 s on 8 vCPUs (AMD EPYC).", "rev-vdW-DF2 single point, with a search for lower electronic states (129 atoms): 34 s on 16 vCPUs (AMD EPYC).", "RPBE single point, with a search for lower electronic states (129 atoms): 18 s on 16 vCPUs (AMD EPYC).", "HSE06-D3(BJ) single point, with a search for lower electronic states (129 atoms): 15 s on one H200.", "ωB97M-V single point, with a search for lower electronic states (129 atoms): 25 s on one H200.", "rev-vdW-DF2 single points on 3 structures in the DFT code, with a search for lower electronic states (129 atoms): 84 s on 16 vCPUs (AMD EPYC).", "RPBE single points on 3 structures in the DFT code, with a search for lower electronic states (129 atoms): 51 s on 16 vCPUs (AMD EPYC).", "HSE06-D3(BJ) single points on 3 structures in the DFT code, with a search for lower electronic states (129 atoms): 48 s on one H200.", "ωB97M-V single points on 3 structures in the DFT code, with a search for lower electronic states (129 atoms): 76 s on one H200.", "r²SCAN+rVV10 force constants by finite differences in the DFT code, 4 runs (125 to 129 atoms): 310 to 469 s each on 16 vCPUs (AMD EPYC).", "r²SCAN+rVV10 force constants by finite differences in the DFT code (4 atoms): 48 s on 8 vCPUs (AMD EPYC)."]}